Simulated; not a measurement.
{"formula": "Bi2InS4F", "space_group": "C2/m", "property": "orbital make-up of the electronic states", "method": {"name": "r²SCAN, with Löwdin's projections of the states", "program": "our DFT code", "known_error": "In our tests on 61 crystals, our DFT code and VASP agreed within 0.05 eV on a centre and 1 point on a share nine times in ten, but another choice of orbitals often changes a share by 10 to 60% of itself, and typically moves a centre by 0.1 eV, or by 0.3 for an early metal's d and 0.7 for a metal's p."}, "notes": ["Our DFT code projects the states on free atoms' orbitals, made orthogonal by Löwdin's method, and our own script averages over energy, so counts and shares are approximate.", "A shell's centre is the mean energy of the middle 80% of its filled states, over all its element's atoms, and its marks are the means around their 10% and 90% points. Its count includes its share of the bonds, so a formally empty shell has one too.", "Energies are from the valence-band top, and states are counted down to −12 eV, or −17 for Bi 6s and In 5s. A shell may have gaps between its marks, so its centre is a mean and needn't be a level. Weight in a distant band can pull a mark far out, and the centre too.", "The shares of the highest filled and the lowest empty state are means over any states that are degenerate with them. Those within 0.3 eV can differ, since a flatter band nearby can outweigh that state.", "The rest of the states lies in shells that aren't named, such as most elements' outer s, or in no orbital, as between the atoms.", "These states are calculated without spin–orbit coupling, which would split Bi 6p and In 5p.", "The remaining notes are on the crystal's structure and ground state.", "Without spin–orbit coupling, the gap in r²SCAN of a compound of Pb, Bi or Po can be far wider than the real one, as it is in PbTe and Bi₂Te₃.", "With spin–orbit coupling a gap in r²SCAN is usually too narrow, so it needn't be nearer the real one than the gap without."], "caution": "Some of these results are doubtful; see the notes after them.", "structure": {"cell": {"a": 12.732, "b": 3.824, "c": 9.488, "beta": 125.86}, "sites": [["Bi", "4i", 0.1731, 0, 0.7301], ["In", "2a", 0, 0, 0], ["S", "4i", 0.2016, 0, 0.3123], ["S", "4i", 0.3849, 0, 0.0607], ["F", "2d", 0, 0.5, 0.5]], "relaxed_in": "r²SCAN", "starting_structure": "a calculated one from the Open Quantum Materials Database"}, "values": {"filled_shells": {"Bi 6s": {"electrons_per_atom": 1.9, "centre_eV": -9.63, "lower_mark_eV": -13.2, "upper_mark_eV": -3.6}, "Bi 6p": {"electrons_per_atom": 1.9, "centre_eV": -3.03, "lower_mark_eV": -6.7, "upper_mark_eV": -1.1}, "In 5s": {"electrons_per_atom": 0.9, "centre_eV": -5.94, "lower_mark_eV": -12.8, "upper_mark_eV": -3.3}, "In 5p": {"electrons_per_atom": 1.1, "centre_eV": -3.54, "lower_mark_eV": -10.7, "upper_mark_eV": -1.2}, "S 3p": {"electrons_per_atom": 4.6, "centre_eV": -1.95, "lower_mark_eV": -4.5, "upper_mark_eV": -0.4}, "F 2p": {"electrons_per_atom": 5.7, "centre_eV": -2.92, "lower_mark_eV": -4.1, "upper_mark_eV": -1.5}}, "shares_within_0.3_eV_of_the_valence_band_top_percent": {"S 3p": 91, "Bi 6s": 3, "Bi 6p": 2, "F 2p": 1, "In 5p": 1, "the rest": 3}, "shares_within_0.3_eV_of_the_conduction_band_bottom_percent": {"Bi 6p": 44, "S 3p": 31, "In 5s": 11, "Bi 6s": 3, "In 5p": 2, "F 2p": 1, "the rest": 9}, "shares_of_the_highest_filled_state_percent": {"S 3p": 92, "Bi 6s": 4, "In 5s": 1, "the rest": 3}, "shares_of_the_lowest_empty_state_percent": {"Bi 6p": 48, "S 3p": 33, "In 5s": 9, "Bi 6s": 3, "the rest": 7}}, "ground_state": {"method": "r²SCAN", "program": "our DFT code", "energy_above_hull_meV_per_atom": 65, "magnetic_order": "none"}, "notes_on_the_results": {"notes": ["What a shell has below the lowest energy that is counted, as in the 2s bands of N, O and F, is left out, so its count can be short. That limit may run through a band here, so the marks and centres of In 5p may depend on it.", "The remaining notes are on the crystal's structure and ground state.", "The crystal's relaxation moved far from the starting structure."]}, "run_times": {"this_property": ["Our DFT code, r²SCAN single point with density of states (8 atoms, 7×7×7 k-mesh, 16×16×16 k-mesh for the density of states): 41 s on 16 vCPUs (AMD EPYC)."]}}